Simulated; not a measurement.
{"material": "amorphous SiO₂/largely crystalline HfO₂ with an oxide layer of 50% Ca and 50% Mg", "family": "dipole layers between amorphous silica and largely crystalline hafnia", "design": {"dopant": "Mg", "codopant": "Ca", "share": 50}, "added_cations_1e14_per_cm2": {"Ca": 3.63, "Mg": 3.63}, "method": "Learned potentials made this structure. NEP89 quenched the two films, and PET-MAD relaxed them, and then, with every mass set to 25 u, melted the middle of the stack at 5000 K, held it at 3200 K for 4.5 ps, cooled it to 1400 K in 9 ps and then to 100 K, and relaxed it. r²SCAN at 500 eV (PAW, Γ point, dipole correction) then relaxed it for up to 12 steps, towards 0.12 eV/Å. Atoms tagged 0 stayed where the potentials put them, and those tagged 2 moved as one body. The undoped stacks' and crystalline oxides' values were calculated beforehand in the DFT code, with the same PAW files. A threshold shift is the vacuum step of a blank, which is the same stack with a layer of HfO₂, less this stack's.", "check_against_measurements": "This method missed its check: for six elements, differences between mean shifts were 0.32 V off, where 0.25 was allowed and predicting no change gives 0.44. That supports a large change's direction, and not its size. The other quantities are unchecked. No measured shift was compared for Ca.", "limits": "There is no silicon channel, gate metal or fixed charge, and the layer was put at the interface by hand. The potentials have no explicit long-range electrostatics. PET-MAD's energies favour large dipoles more than r²SCAN's do, so it probably exaggerates differences between layers. The slab's free faces can set its gap. The melt's height is fixed by an assumed volume for each oxide, which the added thickness mostly repeats.", "note": "This is one small glass. Its step scatters from glass to glass by 0.6 to 1.2 V, depending on the layer, so only the mean of many is a prediction. A state's shares are as the DFT code divides it among the atoms, and another division would give other shares.", "zero_of_the_shifts": "The blank only adds HfO₂ to HfO₂, which should shift nothing, yet its vacuum step lies 0.26 ± 0.05 V from that of the stack with no layer, for an unknown cause. So the zero of these shifts is unsure by about that much, and those from the blank were mostly more negative than the measured ones.", "threshold_shift_of_all_cells_V": {"mean": -0.598, "standard_error": 0.076, "cells": 128, "mean_from_the_stack_with_no_layer": -0.333}, "r2SCAN": {"vacuum_step_hafnia_less_silica_eV": -0.463, "slab_gap_eV": 4.238, "highest_filled_state_shares": {"O": 0.96, "Si": 0.0, "Hf": 0.04, "Mg": 0.0, "Ca": 0.0}, "lowest_empty_state_shares": {"O": 0.56, "Si": 0.06, "Hf": 0.27, "Mg": 0.08, "Ca": 0.03}, "threshold_shift_V": -0.902, "largest_force_left_eV_per_angstrom": 0.103, "dopants": {"Ca": {"effective_coordination_number": 5.27, "oxygen_bond_angstrom": 2.371, "share_of_its_oxygens_on_Si": 0.57, "share_of_its_oxygens_on_Hf": 0.57}, "Mg": {"effective_coordination_number": 3.97, "oxygen_bond_angstrom": 2.002, "share_of_its_oxygens_on_Si": 0.56, "share_of_its_oxygens_on_Hf": 0.62}}, "Si_O_Si_bridges": 41, "oxygens_on_one_Si": 14, "O_O_bonds": 0}, "structure_from_the_learned_potentials": {"cell_angstrom": [10.5, 10.5, 28.0], "elements": "O O O O O Si Si O Si Si Si Si O O O O O O Si O O O Si O Si Si O Si Si O O O O O O Si O O O O Si O O O O Si Si Si O O O Si Si Si O O O O O O O Si O O O Si O O Si Si O O Hf O O O Hf Hf O O O O Hf O O Hf O O Hf O Hf O O O Hf O O O O O Hf Hf O O O O O O O Hf O O O O O O O Hf Hf Hf Hf O O O O O Hf O O Hf Hf O O Hf Hf O O Hf Hf O Hf Hf O O O O Mg Mg Mg O O Mg Ca Ca O O O Ca O Ca", "tags": "0001110111010010110000111011001110100011000101001010110000100111100011111221121121211121112222111222211222222112111211222111222222121121121112211111111111111111", "positions_angstrom": [[0.65, 7.372, 8.483], [7.923, 1.244, 8.711], [8.606, 9.774, 5.698], [4.515, 2.834, 13.147], [2.36, 0.664, 11.322], [7.58, 7.209, 9.79], [7.054, 9.508, 6.141], [6.669, 8.486, 10.032], [8.357, 2.824, 9.04], [5.895, 6.621, 14.423], [3.577, 5.791, 7.073], [3.847, 7.473, 11.998], [9.646, 9.429, 8.006], [1.666, 3.479, 5.146], [9.097, 7.722, 10.03], [0.365, 2.667, 7.244], [10.327, 0.776, 10.882], [1.118, 5.077, 10.451], [6.63, 6.561, 6.876], [2.725, 1.775, 6.768], [2.504, 6.864, 6.474], [7.392, 6.573, 8.321], [5.624, 3.791, 13.835], [0.481, 2.989, 12.017], [7.573, 4.632, 11.337], [6.426, 0.661, 8.449], [5.643, 0.378, 9.866], [10.451, 4.076, 10.887], [10.016, 9.482, 6.438], [9.395, 3.806, 5.374], [9.811, 3.178, 9.669], [7.085, 6.073, 10.833], [4.347, 8.759, 11.094], [0.58, 0.2, 6.255], [6.427, 10.079, 12.184], [1.262, 1.297, 7.258], [8.175, 3.65, 7.687], [7.003, 2.709, 5.447], [7.311, 3.441, 10.187], [5.127, 7.321, 13.112], [0.353, 3.848, 6.098], [1.536, 0.612, 8.686], [5.041, 6.431, 7.165], [6.669, 4.093, 12.56], [3.737, 4.37, 6.328], [1.484, 6.84, 15.634], [5.783, 1.675, 5.757], [3.136, 2.977, 5.762], [3.513, 6.234, 11.018], [4.432, 2.27, 5.03], [9.667, 3.135, 15.34], [7.929, 3.869, 6.1], [2.761, 5.073, 10.104], [1.249, 0.262, 10.253], [6.676, 9.743, 7.714], [6.801, 7.912, 5.971], [5.627, 1.62, 7.391], [6.175, 0.134, 5.315], [7.462, 6.374, 14.147], [0.434, 5.36, 6.714], [0.163, 8.031, 6.021], [10.27, 8.477, 9.208], [0.831, 9.16, 10.247], [5.115, 5.179, 14.495], [2.658, 7.962, 12.927], [0.928, 6.899, 6.927], [2.892, 5.455, 8.505], [7.207, 5.324, 5.99], [5.755, 9.496, 10.857], [9.986, 1.649, 12.222], [2.963, 7.493, 15.799], [3.297, 3.638, 10.502], [6.45, 1.19, 15.913], [1.508, 0.12, 20.958], [10.252, 8.225, 22.968], [7.129, 6.746, 18.981], [9.218, 7.133, 14.757], [3.255, 1.536, 21.441], [3.521, 10.1, 17.229], [2.732, 3.934, 18.817], [6.756, 0.167, 22.912], [8.391, 1.659, 12.245], [10.253, 6.785, 21.444], [8.016, 0.439, 14.842], [2.292, 10.433, 14.698], [1.475, 2.367, 18.685], [5.004, 7.9, 21.154], [3.187, 6.679, 19.214], [10.126, 8.546, 17.712], [1.498, 8.63, 18.31], [5.004, 9.373, 22.543], [8.515, 5.371, 20.958], [3.254, 0.167, 22.914], [8.501, 7.897, 21.156], [3.262, 8.112, 17.776], [10.01, 10.475, 17.173], [6.656, 1.349, 19.364], [6.75, 8.226, 22.97], [5.004, 2.651, 21.151], [6.756, 5.416, 22.913], [5.005, 4.122, 22.541], [1.514, 5.521, 18.896], [3.266, 1.396, 19.325], [10.257, 5.416, 22.918], [3.255, 5.418, 22.916], [3.255, 8.227, 22.968], [8.516, 0.12, 20.958], [1.507, 5.37, 20.959], [10.257, 0.165, 22.916], [9.733, 1.22, 15.561], [7.147, 4.075, 18.169], [8.505, 2.648, 21.156], [4.906, 1.868, 17.232], [10.223, 6.704, 19.173], [5.042, 8.704, 18.595], [1.504, 7.898, 21.157], [8.43, 9.117, 18.715], [3.198, 1.043, 15.959], [3.253, 6.787, 21.443], [6.752, 6.787, 21.444], [1.505, 9.372, 22.543], [0.565, 5.982, 14.589], [8.208, 1.84, 17.005], [0.114, 4.029, 18.463], [5.009, 0.124, 20.958], [10.256, 2.976, 22.965], [8.505, 9.371, 22.543], [6.753, 2.977, 22.967], [1.507, 2.648, 21.154], [1.507, 4.122, 22.543], [8.489, 0.64, 18.667], [3.257, 2.976, 22.967], [10.216, 1.49, 19.341], [8.54, 5.305, 18.699], [6.754, 1.538, 21.442], [1.525, 5.798, 16.89], [6.563, 10.238, 17.342], [8.508, 4.122, 22.542], [6.842, 8.2, 17.596], [1.578, 2.098, 16.715], [4.948, 0.308, 18.715], [10.256, 1.535, 21.441], [5.006, 5.372, 20.957], [5.735, 7.557, 15.772], [8.996, 5.463, 16.711], [4.915, 0.554, 14.872], [0.18, 4.448, 16.263], [8.174, 10.129, 13.103], [7.958, 3.765, 16.298], [6.526, 3.089, 15.006], [9.356, 8.573, 13.462], [2.906, 2.457, 11.919], [5.058, 3.707, 18.942], [6.258, 1.85, 11.712], [10.442, 0.9, 13.587], [8.464, 8.049, 16.38], [9.165, 4.794, 11.588], [1.033, 9.429, 13.062], [0.414, 8.061, 15.842], [4.08, 9.009, 14.462]]}, "structure_after_r2SCAN": {"cell_angstrom": [10.5, 10.5, 28.0], "elements": "O O O O O Si Si O Si Si Si Si O O O O O O Si O O O Si O Si Si O Si Si O O O O O O Si O O O O Si O O O O Si Si Si O O O Si Si Si O O O O O O O Si O O O Si O O Si Si O O Hf O O O Hf Hf O O O O Hf O O Hf O O Hf O Hf O O O Hf O O O O O Hf Hf O O O O O O O Hf O O O O O O O Hf Hf Hf Hf O O O O O Hf O O Hf Hf O O Hf Hf O O Hf Hf O Hf Hf O O O O Mg Mg Mg O O Mg Ca Ca O O O Ca O Ca", "tags": "0001110111010010110000111011001110100011000101001010110000100111100011111221121121211121112222111222211222222112111211222111222222121121121112211111111111111111", "positions_angstrom": [[0.65, 7.372, 8.483], [7.923, 1.244, 8.711], [8.606, 9.774, 5.698], [4.12, 2.976, 13.088], [2.261, 0.664, 11.32], [7.552, 7.237, 9.787], [7.054, 9.508, 6.141], [6.745, 8.582, 10.064], [8.269, 2.835, 9.05], [5.6, 6.703, 14.258], [3.577, 5.791, 7.073], [3.681, 7.492, 11.79], [9.646, 9.429, 8.006], [1.666, 3.479, 5.146], [9.092, 7.669, 10.012], [0.365, 2.667, 7.244], [10.228, 0.801, 10.712], [0.985, 5.086, 10.455], [6.63, 6.561, 6.876], [2.725, 1.775, 6.768], [2.504, 6.864, 6.474], [7.392, 6.573, 8.321], [5.266, 3.93, 13.682], [0.298, 2.963, 11.992], [7.373, 4.643, 11.268], [6.426, 0.661, 8.449], [5.564, 0.383, 9.806], [10.296, 4.11, 10.904], [10.016, 9.482, 6.438], [9.395, 3.806, 5.374], [9.704, 3.218, 9.673], [6.966, 6.119, 10.794], [4.242, 8.646, 10.749], [0.58, 0.2, 6.255], [6.074, 10.074, 12.164], [1.262, 1.297, 7.258], [8.175, 3.65, 7.687], [7.003, 2.709, 5.447], [7.15, 3.476, 10.099], [4.936, 7.406, 12.914], [0.353, 3.848, 6.098], [1.536, 0.612, 8.686], [5.041, 6.431, 7.165], [6.32, 4.142, 12.388], [3.737, 4.37, 6.328], [1.232, 6.883, 15.304], [5.783, 1.675, 5.757], [3.136, 2.977, 5.762], [3.402, 6.126, 10.993], [4.432, 2.27, 5.03], [9.388, 3.226, 14.959], [7.929, 3.869, 6.1], [2.63, 5.014, 10.064], [1.19, 0.255, 10.229], [6.676, 9.743, 7.714], [6.801, 7.912, 5.971], [5.627, 1.62, 7.391], [6.175, 0.134, 5.315], [7.141, 6.319, 14.021], [0.434, 5.36, 6.714], [0.163, 8.031, 6.021], [10.245, 8.46, 9.204], [0.771, 9.156, 10.258], [4.744, 5.306, 14.353], [2.485, 8.077, 12.638], [0.928, 6.899, 6.927], [2.892, 5.455, 8.505], [7.207, 5.324, 5.99], [5.615, 9.478, 10.754], [9.759, 1.616, 12.036], [2.678, 7.607, 15.448], [3.092, 3.546, 10.41], [6.16, 1.332, 15.663], [1.174, 0.23, 20.608], [9.918, 8.336, 22.618], [6.831, 6.834, 18.657], [8.927, 7.08, 14.554], [2.922, 1.647, 21.092], [3.276, 10.204, 16.85], [2.422, 4.024, 18.495], [6.423, 0.277, 22.563], [8.165, 1.655, 11.954], [9.92, 6.895, 21.095], [7.692, 0.543, 14.586], [2.043, 10.558, 14.395], [1.154, 2.462, 18.367], [4.67, 8.01, 20.804], [2.872, 6.796, 18.858], [9.845, 8.63, 17.408], [1.239, 8.762, 17.939], [4.671, 9.483, 22.193], [8.182, 5.482, 20.609], [2.921, 0.278, 22.564], [8.168, 8.008, 20.807], [2.993, 8.227, 17.416], [9.706, 10.558, 16.872], [6.33, 1.491, 19.025], [6.417, 8.336, 22.621], [4.67, 2.761, 20.801], [6.422, 5.526, 22.564], [4.671, 4.233, 22.192], [1.233, 5.614, 18.553], [2.914, 1.472, 18.971], [9.924, 5.527, 22.568], [2.921, 5.528, 22.566], [2.922, 8.338, 22.619], [8.182, 0.23, 20.609], [1.173, 5.48, 20.609], [9.923, 0.276, 22.566], [9.417, 1.321, 15.304], [6.867, 4.232, 17.773], [8.171, 2.759, 20.806], [4.585, 1.998, 16.931], [9.928, 6.832, 18.804], [4.741, 8.831, 18.297], [1.17, 8.008, 20.808], [8.148, 9.212, 18.419], [2.921, 1.193, 15.635], [2.919, 6.898, 21.093], [6.418, 6.897, 21.095], [1.171, 9.483, 22.194], [0.339, 6.049, 14.223], [7.941, 1.985, 16.711], [-0.203, 4.142, 18.147], [4.676, 0.234, 20.608], [9.923, 3.086, 22.616], [8.171, 9.482, 22.194], [6.419, 3.087, 22.617], [1.174, 2.758, 20.804], [1.173, 4.232, 22.193], [8.164, 0.729, 18.358], [2.923, 3.086, 22.618], [9.885, 1.609, 19.0], [8.27, 5.404, 18.363], [6.42, 1.649, 21.093], [1.314, 5.816, 16.53], [6.295, 10.37, 17.068], [8.174, 4.232, 22.193], [6.558, 8.326, 17.337], [1.252, 2.225, 16.38], [4.625, 0.419, 18.402], [9.922, 1.645, 21.092], [4.672, 5.483, 20.607], [5.432, 7.689, 15.555], [8.804, 5.554, 16.35], [4.66, 0.727, 14.56], [-0.035, 4.454, 15.941], [7.907, 10.102, 12.935], [7.718, 3.899, 15.942], [6.23, 3.226, 14.784], [9.013, 8.515, 13.234], [2.574, 2.492, 11.901], [4.771, 3.834, 18.575], [5.94, 1.854, 11.712], [10.104, 0.798, 13.387], [8.178, 8.106, 16.119], [8.966, 4.771, 11.596], [0.728, 9.328, 12.971], [0.129, 8.079, 15.546], [3.87, 9.182, 14.15]]}, "run_times": ["melt and quench of 2 cells with the learned potential PET-MAD, 64 runs (160 atoms): 2,110 to 10,808 s each on 4 vCPUs (AMD EPYC, Intel Xeon).", "r²SCAN relaxation, 128 runs (160 atoms): 82 to 822 s each on 16 vCPUs (AMD EPYC, Intel Xeon).", "HSE06 single point, 4 runs (160 atoms): 378 to 899 s each on 16 vCPUs (AMD EPYC, Intel Xeon)."]}